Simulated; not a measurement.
{"formula": "InGa2Sb3", "space_group": "Cc", "property": "point defect", "of": {"defect": "Si on Ga's site", "site": ["Ga", "4a", 0.0002, 0.4168, -0.0002]}, "method": {"name": "r²SCAN+rVV10 supercell at one k-point, searched from several starting structures in PBEsol, corrected for its size, and set against HSE06's band edges", "program": "VASP 6.6.1, with our DFT code for the band edges and the permittivity, and pydefect 0.10.1 for the correction", "known_error": "Twenty donors' levels were 0.15 eV from measured ones on average, but the seven deeper than 0.1 eV were 0.4 off and the worst 1.4; formation energies were 0.5 eV off for Schottky and Frenkel pairs, nearly all in halides, and a like calculation of neutral oxygen vacancies was 0.8 eV off."}, "notes": ["Charges from +1 to −3 were calculated, in a supercell of 48 atoms whose images lie 11.7 Å apart. There, at one mean-value k-point, away from Γ, VASP relaxed 22 defect structures with PBEsol, and then, with r²SCAN+rVV10, the best at each charge that the defect held. A relaxation stops, often at its first step in the second functional, once it is predicted to gain under 4 meV more in the first or 8 meV in the second, and that gain is counted. One that runs out of steps may have up to 50 meV left. The size correction (after Kumagai and Oba) uses a static permittivity of 14.4 to 15.1 by axis, from our DFT code's perturbation theory with r²SCAN. That functional gives this crystal a direct gap of only 0.32 eV, so the permittivity is a rough one, from a coarse k-mesh that avoids the points of high symmetry. Of two sites it is on the one that is lowest at a charge of +1, by 0.03 eV in PBEsol. Its other charges were started only there, and on another site its levels may differ.", "The remaining notes are on the crystal's structure and ground state.", "The ground state's two gaps alone don't show whether spin–orbit coupling has inverted the bands.", "With spin–orbit coupling a gap in r²SCAN+rVV10 is usually too narrow, unless the bands are inverted, so it needn't be nearer the real one than the gap without."], "caution": "Some of these results are doubtful; see the notes after them.", "values": {"host_band_gap_eV": 0.64, "stable_charges": [1, 0], "transition_levels": [{"charges": "+1/0", "above_valence_band_eV": 0.64, "below_conduction_band_eV": 0.0, "kind": "shallow donor"}], "formation_energy_with_fermi_level_at_valence_band_top_eV": {"+1": 0.36, "0": 1.0}, "formation_energy_with_fermi_level_in_mid_gap_eV": 0.69, "growth_for_these_energies": {"favours_the_defect": "most", "chemical_potentials_from_elements_at_0_K_eV": {"Si": 0.0, "Ga": -0.41}, "in_equilibrium_with": ["the phases into which the crystal would decompose, in its place", "elemental Sb", "elemental Si", "solid GaSb from the Materials Project"]}}, "structure": {"cell": {"a": 7.64, "b": 13.249, "c": 7.629, "beta": 109.3}, "sites": [["In", "4a", 0, 0.0855, 0], ["Ga", "4a", 0.0002, 0.4168, -0.0002], ["Ga", "4a", 0.4995, 0.246, 0.9993], ["Sb", "4a", 0.3652, 0.4079, 0.1119], ["Sb", "4a", 0.3684, 0.2412, 0.6294], ["Sb", "4a", 0.3898, 0.0817, 0.1312]], "relaxed_in": "r²SCAN+rVV10", "starting_structure": "a calculated one from the Alexandria database"}, "ground_state": {"method": "r²SCAN+rVV10", "program": "our DFT code", "energy_above_hull_meV_per_atom": 7, "magnetic_order": "none"}, "notes_on_the_results": {"notes": ["Aligned by the mean electrostatic potential, HSE06's valence-band top lies 0.14 eV below r²SCAN+rVV10's, and its conduction-band bottom 0.20 eV above r²SCAN+rVV10's, whose gap is 0.31 eV with the supercell's settings. These values leave out spin–orbit coupling, which narrows the ground state's gap by 0.22 eV. Unless it is said below, a deep level stays put while those edges move, so its depth changes by that edge's shift.", "The level (+1/0) is shallow: no deeper state of its electron was found by a search that began in PBEsol, and a hydrogen-like model with a calculated band mass of 0.052 free-electron masses binds it by under 0.01 eV.", "At a charge of +1, it has 4 Sb at 2.60 to 2.63 Å, where Ga had 4 Sb at 2.65 Å.", "These energies put the crystal 7 meV per atom above its competing phases of other formulas, which is within the functional's error, so it is taken as level with them, which narrows the chemical potentials' range or fixes them.", "At a charge of −3 at least one starting structure didn't settle, or rearranged the whole cell, and is left out.", "These numbers aren't settled, and are only for information. With the Fermi level at the valence-band top, the formation energy came out at 5.68 eV at a charge of −3.", "With the Fermi level at the valence-band top, the formation energy is 2.55 eV at a charge of −1 and 4.20 eV at −2. By these runs those charges are never stable, and in a larger cell the defect may not keep them.", "With so narrow a gap in r²SCAN the bands are far from parabolic, so the band mass is rough, and so is a shallow level's depth. Only the nearest neighbours are listed, so longer bonds may be left out.", "The remaining notes are on the crystal's structure and ground state.", "In r²SCAN+rVV10, a gap as narrow as this crystal's is often half the real one, or less."]}, "run_times": {"this_property": ["Our DFT code, r²SCAN single point, 2 runs (12 atoms): 6 s (3×3×3 k-mesh) and 38 s (5×5×5 k-mesh) on 4 vCPUs.", "Our DFT code, r²SCAN single point with band energies, 4 runs (12 atoms, 4×4×4 k-mesh): from 13 s (bands at 4 k-points) to 68 s (bands at 94 k-points) on 4 vCPUs, summing to 1.9 min.", "Our DFT code, HSE06 single point with band energies (12 atoms, 36 k-points, bands at 1 k-point): 3.6 min on 16 vCPUs (Intel Xeon).", "Our DFT code, r²SCAN DFPT permittivity and Born charges with their ground state (12 atoms, 3×3×3 k-mesh): 8.5 min on 4 vCPUs (AMD EPYC 9R45).", "Our DFT code, r²SCAN DFPT Γ-point phonons with their ground state (12 atoms, 3×3×3 k-mesh): 3.0 min on one H100 GPU.", "pydefect, finite-size charge corrections, 23 runs: 2 to 3 s each on 4 vCPUs (AMD EPYC), summing to 54 s.", "Its runs, timed or not, include those on the perfect crystal, and any on an element, but not those behind its hull of competing phases."]}}